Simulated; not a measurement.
{"series": "Wet etching by water, with 6 further water molecules: Si–SiH₃, with H or SiH₃ on the centre", "what_changes": "the number of SiH₃ groups on the centre", "about": "These values are gathered from the members' own records, and the series may have further members that aren't given here. A pair of members is compared in the methods that have both. The methods disagree on it if two put it in opposite orders, each by more than any stated margin, and it's otherwise too close to tell if one is within that margin. Signs are counted likewise. A percentage is null where the mean size is within the margin. Agreement between methods doesn't show that they're right.", "quantities": [{"quantity": "the free-energy barrier at 25 °C, in kJ/mol, as the largest rise from the separate reactants, their complex or an intermediate", "methods_and_checks": ["Each cluster is a free molecule, whose name gives the bond that breaks after a dash, or as atoms 1 and 2 of its SMILES, and one step's rate isn't a film's etch rate. The functionals' values are def2-TZVPD single points by PySCF 2.15.1, in SMD water unless another continuum is named, on B3LYP-D4's structures, which a learned potential proposed, and with B3LYP-D4's vibrations. Any CCSD(T) is Psi4 1.11's DLPNO, with MP2's correction to the basis limit and ωB97M-V's solvation. The separate reactants are the cluster alone, and the etchant with its waters, each at 1 mol/L but for water, which is pure. Every method's barrier is along the path whose top is the lowest found by ωB97M-V, though it may start from a minimum beside that path, and every method's highest free energy is on that same path, which needn't be the lowest by the other methods. These calculations missed their check against measurements. ωB97M-V's barriers are 13 kJ/mol (17%) off on average for molecules in water, and order 49 of 53 clearly different pairs rightly, but its differences are about as far off as the measured ones are large. Against films' etch rates it's 27 kJ/mol (30%) off for Si, Ge and their compounds, and 44 (54%) too low for metals' oxides. It orders only 24 of 35 clear pairs of films rightly, and wrongly makes nitride faster than silica in dilute HF, and Ge slower than Si in H₂O₂."], "members": [{"member": "SiH₃–SiH₃", "note": "Associative.", "ωB97M-V": 120.1, "PBE0-D3(BJ)": 115.3, "r²SCAN-D4": 113.6, "LC-ωPBE-D3(BJ)": 130.4, "CCSD(T)": 136.1, "ωB97M-V in C-PCM": 128.2}, {"member": "SiH₂(SiH₃)–SiH₃", "note": "Direct.", "ωB97M-V": 119.4, "PBE0-D3(BJ)": 114.8, "r²SCAN-D4": 115.3, "LC-ωPBE-D3(BJ)": 125.4, "ωB97M-V in C-PCM": 137.8}, {"member": "SiH(SiH₃)₂–SiH₃", "note": "Associative.", "ωB97M-V": 140.2, "PBE0-D3(BJ)": 131.9, "r²SCAN-D4": 133.5, "LC-ωPBE-D3(BJ)": 149.5, "ωB97M-V in C-PCM": 149.9}], "agreement": {"margin": 4.0, "all methods": {"on_each_member's_sign": {"agree": 3, "disagree": 0}, "on_each_pair's_order": {"agree": 2, "disagree": 1}}, "PBE0-D3(BJ) against ωB97M-V": {"on_each_member's_sign": {"agree": 3, "disagree": 0}, "on_each_pair's_order": {"agree": 2, "disagree": 0, "too_close_to_tell": 1}, "mean_difference": -5.9, "mean_absolute_difference_as_percent_of_the_mean_size": 4.7, "mean_absolute_difference_in_changes_between_members_as_percent_of_their_mean_size": 17.8}, "r²SCAN-D4 against ωB97M-V": {"on_each_member's_sign": {"agree": 3, "disagree": 0}, "on_each_pair's_order": {"agree": 2, "disagree": 0, "too_close_to_tell": 1}, "mean_difference": -5.77, "mean_absolute_difference_as_percent_of_the_mean_size": 4.6, "mean_absolute_difference_in_changes_between_members_as_percent_of_their_mean_size": 12.5}, "LC-ωPBE-D3(BJ) against ωB97M-V": {"on_each_member's_sign": {"agree": 3, "disagree": 0}, "on_each_pair's_order": {"agree": 2, "disagree": 0, "too_close_to_tell": 1}, "mean_difference": 8.53, "mean_absolute_difference_as_percent_of_the_mean_size": 6.7, "mean_absolute_difference_in_changes_between_members_as_percent_of_their_mean_size": 20.7}, "ωB97M-V in C-PCM against ωB97M-V": {"on_each_member's_sign": {"agree": 3, "disagree": 0}, "on_each_pair's_order": {"agree": 2, "disagree": 0, "too_close_to_tell": 1}, "mean_difference": 12.1, "mean_absolute_difference_as_percent_of_the_mean_size": 9.5, "mean_absolute_difference_in_changes_between_members_as_percent_of_their_mean_size": 49.5}}}, {"quantity": "the path's highest free energy above the separate reactants at 25 °C, in kJ/mol", "methods_and_checks": ["Each cluster is a free molecule, whose name gives the bond that breaks after a dash, or as atoms 1 and 2 of its SMILES, and one step's rate isn't a film's etch rate. The functionals' values are def2-TZVPD single points by PySCF 2.15.1, in SMD water unless another continuum is named, on B3LYP-D4's structures, which a learned potential proposed, and with B3LYP-D4's vibrations. Any CCSD(T) is Psi4 1.11's DLPNO, with MP2's correction to the basis limit and ωB97M-V's solvation. The separate reactants are the cluster alone, and the etchant with its waters, each at 1 mol/L but for water, which is pure. Every method's barrier is along the path whose top is the lowest found by ωB97M-V, though it may start from a minimum beside that path, and every method's highest free energy is on that same path, which needn't be the lowest by the other methods. These calculations missed their check against measurements. ωB97M-V's barriers are 13 kJ/mol (17%) off on average for molecules in water, and order 49 of 53 clearly different pairs rightly, but its differences are about as far off as the measured ones are large. Against films' etch rates it's 27 kJ/mol (30%) off for Si, Ge and their compounds, and 44 (54%) too low for metals' oxides. It orders only 24 of 35 clear pairs of films rightly, and wrongly makes nitride faster than silica in dilute HF, and Ge slower than Si in H₂O₂."], "members": [{"member": "SiH₃–SiH₃", "ωB97M-V": 120.1, "PBE0-D3(BJ)": 115.3, "r²SCAN-D4": 113.6, "LC-ωPBE-D3(BJ)": 130.4, "CCSD(T)": 136.1, "ωB97M-V in C-PCM": 128.2}, {"member": "SiH₂(SiH₃)–SiH₃", "ωB97M-V": 119.4, "PBE0-D3(BJ)": 114.8, "r²SCAN-D4": 115.3, "LC-ωPBE-D3(BJ)": 125.4, "ωB97M-V in C-PCM": 137.8}, {"member": "SiH(SiH₃)₂–SiH₃", "ωB97M-V": 140.2, "PBE0-D3(BJ)": 131.9, "r²SCAN-D4": 133.5, "LC-ωPBE-D3(BJ)": 149.5, "ωB97M-V in C-PCM": 149.9}], "agreement": {"margin": 4.0, "all methods": {"on_each_member's_sign": {"agree": 3, "disagree": 0}, "on_each_pair's_order": {"agree": 2, "disagree": 1}}, "PBE0-D3(BJ) against ωB97M-V": {"on_each_member's_sign": {"agree": 3, "disagree": 0}, "on_each_pair's_order": {"agree": 2, "disagree": 0, "too_close_to_tell": 1}, "mean_difference": -5.9, "mean_absolute_difference_as_percent_of_the_mean_size": 4.7, "mean_absolute_difference_in_changes_between_members_as_percent_of_their_mean_size": 17.8}, "r²SCAN-D4 against ωB97M-V": {"on_each_member's_sign": {"agree": 3, "disagree": 0}, "on_each_pair's_order": {"agree": 2, "disagree": 0, "too_close_to_tell": 1}, "mean_difference": -5.77, "mean_absolute_difference_as_percent_of_the_mean_size": 4.6, "mean_absolute_difference_in_changes_between_members_as_percent_of_their_mean_size": 12.5}, "LC-ωPBE-D3(BJ) against ωB97M-V": {"on_each_member's_sign": {"agree": 3, "disagree": 0}, "on_each_pair's_order": {"agree": 2, "disagree": 0, "too_close_to_tell": 1}, "mean_difference": 8.53, "mean_absolute_difference_as_percent_of_the_mean_size": 6.7, "mean_absolute_difference_in_changes_between_members_as_percent_of_their_mean_size": 20.7}, "ωB97M-V in C-PCM against ωB97M-V": {"on_each_member's_sign": {"agree": 3, "disagree": 0}, "on_each_pair's_order": {"agree": 2, "disagree": 0, "too_close_to_tell": 1}, "mean_difference": 12.1, "mean_absolute_difference_as_percent_of_the_mean_size": 9.5, "mean_absolute_difference_in_changes_between_members_as_percent_of_their_mean_size": 49.5}}}, {"quantity": "the free energy of the whole reaction with the neutral reagent, between separate molecules with no explicit water at 25 °C, in kJ/mol", "methods_and_checks": ["Each cluster is a free molecule, whose name gives the bond that breaks after a dash, or as atoms 1 and 2 of its SMILES, and one step's rate isn't a film's etch rate. The functionals' values are def2-TZVPD single points by PySCF 2.15.1, in SMD water unless another continuum is named, on B3LYP-D4's structures, which a learned potential proposed, and with B3LYP-D4's vibrations. Any CCSD(T) is Psi4 1.11's DLPNO, with MP2's correction to the basis limit and ωB97M-V's solvation. The separate reactants are the cluster alone, and the etchant with its waters, each at 1 mol/L but for water, which is pure.", "Against eight measured equilibria, ωB97M-V's net reactions are 28 kJ/mol (109%) too favourable for the four in which HF replaces a borate's OH, and 6 (47%) off on average for the rest."], "members": [{"member": "SiH₃–SiH₃", "ωB97M-V": -83.8, "PBE0-D3(BJ)": -62.8, "r²SCAN-D4": -75.6, "LC-ωPBE-D3(BJ)": -70.0, "CCSD(T)": -78.4, "ωB97M-V in C-PCM": -87.9}, {"member": "SiH₂(SiH₃)–SiH₃", "ωB97M-V": -72.9, "PBE0-D3(BJ)": -51.1, "r²SCAN-D4": -63.9, "LC-ωPBE-D3(BJ)": -58.8, "CCSD(T)": -66.5, "ωB97M-V in C-PCM": -77.0}, {"member": "SiH(SiH₃)₂–SiH₃", "ωB97M-V": -60.4, "PBE0-D3(BJ)": -39.5, "r²SCAN-D4": -52.9, "LC-ωPBE-D3(BJ)": -45.9, "CCSD(T)": -53.1, "ωB97M-V in C-PCM": -64.4}], "agreement": {"margin": 4.0, "all methods": {"on_each_member's_sign": {"agree": 3, "disagree": 0}, "on_each_pair's_order": {"agree": 3, "disagree": 0}}, "PBE0-D3(BJ) against ωB97M-V": {"on_each_member's_sign": {"agree": 3, "disagree": 0}, "on_each_pair's_order": {"agree": 3, "disagree": 0}, "mean_difference": 21.2, "mean_absolute_difference_as_percent_of_the_mean_size": 29.3, "mean_absolute_difference_in_changes_between_members_as_percent_of_their_mean_size": 3.8}, "r²SCAN-D4 against ωB97M-V": {"on_each_member's_sign": {"agree": 3, "disagree": 0}, "on_each_pair's_order": {"agree": 3, "disagree": 0}, "mean_difference": 8.23, "mean_absolute_difference_as_percent_of_the_mean_size": 11.4, "mean_absolute_difference_in_changes_between_members_as_percent_of_their_mean_size": 6.4}, "LC-ωPBE-D3(BJ) against ωB97M-V": {"on_each_member's_sign": {"agree": 3, "disagree": 0}, "on_each_pair's_order": {"agree": 3, "disagree": 0}, "mean_difference": 14.1, "mean_absolute_difference_as_percent_of_the_mean_size": 19.5, "mean_absolute_difference_in_changes_between_members_as_percent_of_their_mean_size": 3.0}, "CCSD(T) against ωB97M-V": {"on_each_member's_sign": {"agree": 3, "disagree": 0}, "on_each_pair's_order": {"agree": 3, "disagree": 0}, "mean_difference": 6.37, "mean_absolute_difference_as_percent_of_the_mean_size": 8.8, "mean_absolute_difference_in_changes_between_members_as_percent_of_their_mean_size": 8.1}, "ωB97M-V in C-PCM against ωB97M-V": {"on_each_member's_sign": {"agree": 3, "disagree": 0}, "on_each_pair's_order": {"agree": 3, "disagree": 0}, "mean_difference": -4.07, "mean_absolute_difference_as_percent_of_the_mean_size": 5.6, "mean_absolute_difference_in_changes_between_members_as_percent_of_their_mean_size": 0.4}}}]}